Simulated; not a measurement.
{"material": "amorphous SiO₂/largely crystalline HfO₂ with an oxide layer of 75% P and 25% Ta", "family": "dipole layers between amorphous silica and largely crystalline hafnia", "design": {"dopant": "Ta", "codopant": "P", "share": 75}, "added_cations_1e14_per_cm2": {"P": 5.44, "Ta": 1.81}, "method": "Learned potentials made this structure. NEP89 quenched the two films, and PET-MAD relaxed them, and then, with every mass set to 25 u, melted the middle of the stack at 5000 K, held it at 3200 K for 4.5 ps, cooled it to 1400 K in 9 ps and then to 100 K, and relaxed it. r²SCAN at 500 eV (PAW, Γ point, dipole correction) then relaxed it for up to 12 steps, towards 0.12 eV/Å. Atoms tagged 0 stayed where the potentials put them, and those tagged 2 moved as one body. The undoped stacks' and crystalline oxides' values were calculated beforehand in the DFT code, with the same PAW files. A threshold shift is the vacuum step of a blank, which is the same stack with a layer of HfO₂, less this stack's. In trials with P alone, no chain of bonds joined the silica to the hafnia in 3 of 16 cells. The shift of such a cell is that of two separate faces with the oxide between them, and not of a bonded gate stack.", "check_against_measurements": "This method missed its check: for six elements, differences between mean shifts were 0.32 V off, where 0.25 was allowed and predicting no change gives 0.44. That supports a large change's direction, and not its size. The other quantities are unchecked.", "limits": "There is no silicon channel, gate metal or fixed charge, and the layer was put at the interface by hand. The potentials have no explicit long-range electrostatics. PET-MAD's energies favour large dipoles more than r²SCAN's do, so it probably exaggerates differences between layers. The slab's free faces can set its gap. The melt's height is fixed by an assumed volume for each oxide, which the added thickness mostly repeats.", "note": "This is one small glass. Its step scatters from glass to glass by 0.6 to 1.2 V, depending on the layer, so only the mean of many is a prediction. A state's shares are as the DFT code divides it among the atoms, and another division would give other shares.", "zero_of_the_shifts": "The blank only adds HfO₂ to HfO₂, which should shift nothing, yet its vacuum step lies 0.26 ± 0.05 V from that of the stack with no layer, for an unknown cause. So the zero of these shifts is unsure by about that much, and those from the blank were mostly more negative than the measured ones.", "r2SCAN": {"vacuum_step_hafnia_less_silica_eV": -0.741, "slab_gap_eV": 3.652, "highest_filled_state_shares": {"Si": 0.0, "O": 0.94, "Hf": 0.02, "Ta": 0.0, "P": 0.04}, "lowest_empty_state_shares": {"Si": 0.0, "O": 0.36, "Hf": 0.18, "Ta": 0.46, "P": 0.0}, "threshold_shift_V": -0.5, "largest_force_left_eV_per_angstrom": 0.088, "dopants": {"P": {"effective_coordination_number": 3.86, "oxygen_bond_angstrom": 1.532, "share_of_its_oxygens_on_Si": 0.23, "share_of_its_oxygens_on_Hf": 0.5}, "Ta": {"effective_coordination_number": 5.49, "oxygen_bond_angstrom": 1.957, "share_of_its_oxygens_on_Si": 0.09, "share_of_its_oxygens_on_Hf": 0.64}}, "Si_O_Si_bridges": 45, "oxygens_on_one_Si": 6, "O_O_bonds": 0}, "structure_from_the_learned_potentials": {"cell_angstrom": [10.5, 10.5, 30.0], "elements": "Si Si O O O O Si Si O Si Si Si O O Si O O O O O Si Si Si O Si Si O O Si Si O Si O O O O O Si Si O O O O O O O O O O O Si O Si O O O Si O O O Si O O O O O O O O Si Si O O O O O Hf Hf Hf O O O Hf O O O O O Hf O Hf O Hf O O O O Hf O O Hf O Hf Hf Hf O O Hf Hf O Hf O O O O O Hf O O O O O Hf Hf Hf O Hf O Hf O O O O O O Hf O O O O O Hf O Hf O O O Ta O O O P P O O P P O O O O O P O O O O O O P Ta O", "tags": "1110111010001000001010101001111100010000111001100100101001011110011001011121111112121222212121211222122211121122221211122121211222111122222211211111111111111111111111111111", "positions_angstrom": [[1.908, 10.465, 12.486], [8.197, 1.032, 9.229], [1.774, 5.663, 9.512], [2.651, 1.291, 7.227], [1.677, 8.112, 15.303], [8.391, 10.121, 12.539], [5.827, 7.787, 11.117], [8.625, 1.405, 6.118], [8.282, 7.422, 12.842], [2.862, 2.906, 7.158], [1.826, 6.92, 8.51], [10.411, 3.842, 6.068], [5.611, 6.264, 11.612], [6.499, 3.457, 7.391], [7.624, 4.631, 7.435], [4.256, 3.054, 6.236], [7.015, 5.874, 6.611], [8.949, 10.359, 5.695], [6.11, 8.746, 12.389], [7.37, 8.236, 5.569], [9.605, 0.301, 11.731], [3.783, 0.12, 7.265], [2.428, 4.255, 9.902], [3.461, 9.398, 6.234], [7.549, 8.863, 13.148], [7.291, 8.768, 8.776], [8.755, 1.414, 7.761], [4.632, 5.73, 15.189], [8.31, 5.8, 12.999], [7.559, 4.036, 10.335], [9.976, 1.876, 12.067], [5.0, 4.76, 11.583], [2.096, 7.242, 5.364], [6.136, 8.044, 7.886], [7.091, 1.838, 5.632], [9.77, 5.498, 13.691], [9.135, 4.276, 6.981], [0.604, 6.722, 5.852], [6.324, 7.329, 6.422], [3.176, 3.6, 8.616], [2.051, 1.569, 12.342], [0.428, 9.95, 12.099], [7.924, 2.454, 10.013], [7.843, 4.937, 8.999], [9.776, 2.42, 5.486], [7.165, 7.962, 10.174], [1.871, 8.257, 9.467], [1.421, 3.504, 6.651], [3.222, 7.095, 7.687], [8.235, 4.846, 11.632], [3.409, 7.758, 6.209], [8.639, 8.682, 7.816], [5.703, 4.774, 14.436], [4.869, 7.239, 5.7], [4.463, 8.118, 10.337], [10.0, 7.893, 5.587], [8.78, 8.806, 6.168], [2.9, 9.808, 11.394], [7.026, 10.352, 9.023], [5.975, 3.905, 10.636], [0.91, 2.646, 11.955], [4.994, 4.215, 13.097], [1.273, 3.266, 10.497], [5.224, 0.85, 7.04], [3.758, 9.966, 8.726], [0.979, 3.9, 12.972], [3.505, 4.587, 11.047], [0.204, 5.249, 5.231], [0.657, 6.54, 7.469], [3.215, 9.068, 9.967], [5.748, 2.313, 6.519], [9.31, 0.27, 10.14], [3.992, 7.221, 19.023], [8.708, 1.008, 19.869], [8.014, 2.382, 24.764], [9.109, 9.158, 20.398], [7.655, 5.945, 19.377], [5.039, 4.142, 20.655], [5.145, 7.631, 20.66], [1.208, 5.909, 21.049], [8.909, 9.974, 17.588], [2.764, 5.886, 24.757], [10.422, 7.648, 20.462], [10.456, 2.384, 24.706], [9.29, 7.268, 18.601], [8.016, 5.88, 24.759], [2.758, 9.385, 24.761], [10.41, 7.637, 22.75], [9.161, 7.634, 24.336], [6.694, 7.722, 19.276], [6.574, 9.381, 23.236], [0.653, 10.498, 18.558], [9.162, 0.631, 24.338], [1.169, 4.448, 19.085], [7.687, 4.128, 22.947], [2.564, 10.109, 16.642], [6.317, 9.442, 21.082], [3.908, 0.633, 24.336], [5.16, 0.632, 22.752], [7.689, 0.629, 22.95], [3.417, 2.386, 18.346], [5.161, 7.631, 22.75], [3.908, 7.634, 24.333], [3.91, 4.134, 24.338], [10.441, 0.429, 20.612], [3.808, 4.34, 18.962], [9.189, 3.655, 19.117], [1.325, 5.886, 23.23], [7.546, 9.6, 19.077], [6.356, 5.898, 21.114], [6.574, 5.88, 23.235], [7.688, 7.633, 22.948], [5.16, 4.132, 22.753], [10.412, 0.633, 22.751], [1.059, 9.332, 21.134], [10.457, 5.886, 24.704], [0.152, 3.622, 17.383], [6.249, 0.706, 19.148], [6.473, 2.5, 21.111], [2.438, 7.637, 22.942], [2.439, 0.636, 22.945], [3.522, 0.454, 18.882], [6.573, 2.379, 23.236], [7.462, 2.436, 19.292], [1.322, 9.386, 23.231], [9.905, 1.698, 17.154], [4.843, 0.486, 20.592], [10.452, 9.386, 24.706], [1.325, 2.385, 23.233], [2.763, 2.385, 24.762], [3.837, 9.208, 20.477], [3.739, 7.967, 16.825], [9.167, 5.892, 20.734], [3.787, 5.814, 20.979], [5.199, 9.381, 24.704], [9.161, 4.13, 24.334], [5.205, 2.381, 24.71], [5.207, 5.885, 24.71], [8.01, 9.382, 24.769], [2.439, 4.135, 22.947], [0.712, 2.318, 21.011], [10.436, 4.229, 20.635], [10.411, 4.131, 22.748], [2.986, 8.997, 18.47], [6.132, 3.431, 15.271], [7.122, 5.434, 14.033], [7.863, 5.815, 17.348], [2.607, 5.864, 19.417], [1.526, 7.627, 19.102], [4.804, 2.191, 16.926], [2.066, 10.232, 14.12], [0.493, 4.696, 14.221], [9.181, 6.636, 17.109], [0.261, 10.156, 15.946], [4.852, 9.594, 15.012], [6.167, 2.253, 16.258], [6.157, 9.824, 15.629], [1.644, 5.598, 14.608], [6.477, 0.977, 15.437], [6.422, 9.502, 17.083], [7.323, 9.243, 14.716], [9.201, 7.596, 16.01], [1.716, 9.622, 15.51], [1.868, 2.689, 17.297], [2.509, 5.731, 17.304], [10.307, 5.582, 17.07], [3.973, 2.363, 20.454], [6.484, 4.258, 19.212], [0.07, 3.707, 15.281], [10.193, 0.227, 17.352], [3.026, 6.629, 15.841], [7.279, 2.48, 17.247]]}, "structure_after_r2SCAN": {"cell_angstrom": [10.5, 10.5, 30.0], "elements": "Si Si O O O O Si Si O Si Si Si O O Si O O O O O Si Si Si O Si Si O O Si Si O Si O O O O O Si Si O O O O O O O O O O O Si O Si O O O Si O O O Si O O O O O O O O Si Si O O O O O Hf Hf Hf O O O Hf O O O O O Hf O Hf O Hf O O O O Hf O O Hf O Hf Hf Hf O O Hf Hf O Hf O O O O O Hf O O O O O Hf Hf Hf O Hf O Hf O O O O O O Hf O O O O O Hf O Hf O O O Ta O O O P P O O P P O O O O O P O O O O O O P Ta O", "tags": "1110111010001000001010101001111100010000111001100100101001011110011001011121111112121222212121211222122211121122221211122121211222111122222211211111111111111111111111111111", "positions_angstrom": [[1.982, 10.378, 12.403], [8.225, 0.991, 9.221], [1.774, 5.654, 9.509], [2.651, 1.291, 7.227], [1.85, 7.884, 15.033], [8.468, 9.934, 12.428], [5.849, 7.669, 11.053], [8.625, 1.405, 6.118], [8.372, 7.229, 12.718], [2.862, 2.906, 7.158], [1.826, 6.92, 8.51], [10.411, 3.842, 6.068], [5.606, 6.148, 11.536], [6.499, 3.457, 7.391], [7.624, 4.631, 7.435], [4.256, 3.054, 6.236], [7.015, 5.874, 6.611], [8.949, 10.359, 5.695], [6.176, 8.59, 12.334], [7.37, 8.236, 5.569], [9.67, 0.157, 11.645], [3.783, 0.12, 7.265], [2.395, 4.224, 9.882], [3.461, 9.398, 6.234], [7.645, 8.662, 13.035], [7.291, 8.768, 8.776], [8.755, 1.414, 7.761], [4.741, 5.441, 15.067], [8.386, 5.623, 12.952], [7.559, 3.966, 10.285], [10.005, 1.736, 11.988], [5.004, 4.641, 11.484], [2.096, 7.242, 5.364], [6.136, 8.044, 7.886], [7.091, 1.838, 5.632], [9.815, 5.289, 13.672], [9.135, 4.276, 6.981], [0.604, 6.722, 5.852], [6.324, 7.329, 6.422], [3.176, 3.6, 8.616], [2.076, 1.481, 12.219], [0.516, 9.836, 11.992], [7.961, 2.398, 10.006], [7.843, 4.937, 8.999], [9.776, 2.42, 5.486], [7.195, 7.895, 10.128], [1.882, 8.251, 9.461], [1.421, 3.504, 6.651], [3.222, 7.095, 7.687], [8.264, 4.688, 11.59], [3.409, 7.758, 6.209], [8.639, 8.682, 7.816], [5.807, 4.508, 14.307], [4.869, 7.239, 5.7], [4.504, 8.031, 10.255], [10.0, 7.893, 5.587], [8.78, 8.806, 6.168], [3.018, 9.735, 11.364], [7.026, 10.352, 9.023], [5.958, 3.836, 10.474], [0.918, 2.522, 11.799], [5.108, 3.994, 12.95], [1.249, 3.152, 10.338], [5.224, 0.85, 7.04], [3.758, 9.966, 8.726], [0.997, 3.838, 12.717], [3.472, 4.502, 11.043], [0.204, 5.249, 5.231], [0.657, 6.54, 7.469], [3.267, 9.011, 9.932], [5.748, 2.313, 6.519], [9.359, 0.176, 10.055], [4.141, 6.865, 18.79], [8.866, 0.663, 19.642], [8.202, 2.005, 24.509], [9.28, 8.796, 20.153], [7.833, 5.544, 19.132], [5.199, 3.78, 20.409], [5.316, 7.246, 20.406], [1.397, 5.53, 20.801], [9.021, 9.624, 17.368], [2.952, 5.509, 24.502], [10.579, 7.282, 20.226], [10.643, 2.007, 24.451], [9.46, 6.872, 18.362], [8.204, 5.503, 24.504], [2.945, 9.008, 24.506], [10.597, 7.26, 22.495], [9.348, 7.256, 24.081], [6.87, 7.33, 19.036], [6.761, 9.004, 22.981], [0.764, 10.167, 18.322], [9.349, 0.253, 24.083], [1.286, 4.122, 18.815], [7.874, 3.751, 22.692], [2.687, 9.832, 16.49], [6.498, 9.075, 20.823], [4.095, 0.256, 24.082], [5.347, 0.254, 22.497], [7.877, 0.252, 22.695], [3.509, 2.031, 18.148], [5.348, 7.254, 22.494], [4.095, 7.257, 24.078], [4.098, 3.756, 24.083], [10.596, 0.066, 20.369], [3.928, 3.972, 18.737], [9.315, 3.324, 18.874], [1.512, 5.509, 22.975], [7.676, 9.228, 18.869], [6.543, 5.517, 20.859], [6.762, 5.503, 22.98], [7.876, 7.256, 22.693], [5.347, 3.755, 22.498], [10.599, 0.256, 22.496], [1.233, 8.968, 20.871], [10.644, 5.508, 24.448], [0.268, 3.274, 17.134], [6.392, 0.355, 18.919], [6.644, 2.141, 20.862], [2.625, 7.26, 22.687], [2.627, 0.259, 22.69], [3.642, 0.114, 18.714], [6.761, 2.002, 22.982], [7.606, 2.064, 19.04], [1.509, 9.009, 22.976], [9.99, 1.362, 16.919], [5.002, 0.135, 20.365], [10.64, 9.009, 24.451], [1.512, 2.008, 22.978], [2.95, 2.008, 24.507], [4.021, 8.837, 20.261], [3.846, 7.688, 16.647], [9.339, 5.524, 20.508], [3.969, 5.459, 20.745], [5.386, 9.004, 24.449], [9.349, 3.753, 24.079], [5.392, 2.004, 24.455], [5.394, 5.508, 24.454], [8.197, 9.005, 24.514], [2.626, 3.758, 22.692], [0.89, 1.952, 20.742], [10.599, 3.862, 20.38], [10.598, 3.754, 22.493], [3.112, 8.663, 18.301], [6.226, 3.117, 15.059], [7.197, 5.244, 13.968], [7.998, 5.467, 17.088], [2.764, 5.51, 19.182], [1.667, 7.27, 18.87], [4.912, 1.901, 16.745], [2.194, 10.112, 14.005], [0.577, 4.479, 14.066], [9.314, 6.289, 16.856], [0.383, 9.838, 15.74], [4.95, 9.207, 14.823], [6.257, 1.936, 16.044], [6.229, 9.499, 15.468], [1.733, 5.365, 14.45], [6.488, 0.653, 15.217], [6.484, 9.192, 16.921], [7.453, 8.973, 14.612], [9.327, 7.284, 15.79], [1.863, 9.372, 15.334], [1.96, 2.311, 17.094], [2.63, 5.424, 17.092], [10.434, 5.232, 16.766], [4.131, 2.012, 20.245], [6.618, 3.885, 18.948], [0.247, 3.36, 15.028], [10.29, -0.105, 17.13], [3.143, 6.362, 15.651], [7.408, 2.121, 16.993]]}, "run_times": ["melt and quench of 2 cells with the learned potential PET-MAD, 64 runs (172 atoms): 2,113 to 5,304 s each on 4 vCPUs (AMD EPYC, Intel Xeon).", "r²SCAN relaxation, 128 runs (172 atoms): 117 to 1,075 s each on 16 vCPUs (AMD EPYC, Intel Xeon).", "HSE06 single point, 4 runs (172 atoms): 440 to 732 s each on 16 vCPUs (AMD EPYC, Intel Xeon)."]}